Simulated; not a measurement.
{"formula": "La3NiRh", "space_group": "C2/m", "property": "optical response and colour of a metal", "method": {"name": "r²SCAN", "program": "dft", "known_error": "In our tests on 21 metals, its reflectance near 633 nm missed the measured one by 4 percentage points in the median, but by 19 to 28 in copper, TiN and AuAl₂, and in an earlier test by 38 in VN."}, "notes": ["The spectrum is that of independent particles, without local fields or spin–orbit coupling. The free electrons' damping isn't calculated, but taken as 0.1 eV. The transitions between bands are smeared by 0.1 eV, and their lifetimes, which would smooth peaks and dips, are left out.", "A reflectance is a flat surface's at normal incidence, and the colour is that of its mirror reflection in daylight. They and ε are means over polarisations. The film is free-standing and has that mean ε, and the sunlight is AM1.5G. The sphere is far smaller than the wavelength, and a value for a range is a mean over photon energy. The dip is the lowest clear local minimum from 390 to 750 nm, and its place is only rough.", "r²SCAN misplaces the f levels of La, so the transitions from or to them are unreliable.", "The lowest plasmon is taken as the first energy at which ε₁ rises through zero with an ε₂ under 2, or under 5 if that zero is sharp. The strongest peak of energy loss can lie far higher. Over 8 eV ε₁ often grazes zero, so the plasmon can be many eV wide, and another zero could have counted. Its energy hasn't been tested against measurement."], "values": {"unscreened_plasma_energy_of_free_electrons_eV": 2.76, "least_unscreened_plasma_energy_over_polarisations_eV": 2.43, "polarisation_of_plasmon_and_onset": "in the direction in which the crystal conducts best", "lowest_plasmon_eV": 10.39, "interband_onset_eV": null, "reflectance_percent": {"450 nm": 48, "550 nm": 54, "633 nm": 56, "650 nm": 56}, "permittivity_at_633_nm": {"ε1": -2.3, "ε2": 20}, "dip_in_reflectance": {"wavelength_nm": 450, "reflectance_percent": 48}, "interband_ε2": {"0.5 eV": 69, "0.75 eV": 38, "1 eV": 32, "1.25 eV": 28, "1.5 eV": 24, "2 eV": 19, "3 eV": 14, "5 eV": 6.1}, "plasmonic_quality_−ε1/ε2_at_633_nm": 0.12, "colour_CIELAB": {"L*": 78, "a*": 0, "b*": 5, "C*": 5}, "sunlight_absorbed_by_an_opaque_piece_percent": 42, "daylight_through_a_10_nm_film_percent": 26, "width_of_hyperbolic_range_eV": 0.0, "absorption_of_a_small_sphere_in_water_um2_per_um3": {"400 to 700 nm": 17, "700 to 1350 nm": 5.6}, "mean_interband_ε2_from_800_to_2500_nm": 35}, "structure": {"cell": {"a": 13.38, "b": 4.032, "c": 10.763, "beta": 100.28}, "sites": [["La", "4i", 0.1114, 0, 0.2417], ["La", "4i", 0.1286, 0, 0.588], ["La", "4i", 0.3665, 0, 0.0962], ["Ni", "4i", 0.4856, 0, 0.6152], ["Rh", "4i", 0.2604, 0, 0.8305]], "relaxed_in": "r²SCAN", "starting_structure": "a calculated one from the Alexandria database"}, "ground_state": {"method": "r²SCAN", "program": "dft", "energy_above_hull_meV_per_atom": 50, "magnetic_order": "none"}, "notes_on_the_results": {"notes": ["The free electrons' plasma energy is 2.76 eV (3.0 along c, 2.9 along b and 2.4 perpendicular to the bc plane). The plasmon is given for light polarised in the direction in which the crystal conducts best. With the transitions between bands, the lowest plasmon lies at 10.39 eV, where that polarisation's ε₁ rises through zero and ε₂, with the free electrons' part, is 0.71.", "For light polarised in the direction in which the crystal conducts best, the ε₂ of the transitions between bands is already over 1 at 0.3 eV, the lowest energy that is looked at, so no onset is given. A clear window, in which it stays under 1 just above the plasmon, is looked for only where the plasmon lies under 5 eV.", "At 633 nm, depending on the polarisation, the reflectance runs from 54 to 58%, a contrast of 4 points.", "The absorption of a small sphere of it in water has no strong, clear peak between 0.5 and 5 eV, but rises to 88 μm² per μm³ by 5 eV. The sphere's plasmon needs ε₁ near −3.5 and a small ε₂.", "From 0.82 eV to 1.55 eV, ε₁ is negative for one polarisation and positive for another, and that is the widest of several such stretches. But to count as hyperbolic it has to be larger in size than ε₂ in both, and no such range is 0.05 eV wide. Within that stretch it comes nearest at 0.96 eV, where ε is −10 + 28i along c and 4.1 + 35i along b."]}, "run_times": {"this_property": ["r²SCAN single point with independent-particle optics (10 atoms, 225 k-points, 239 bands, k·p interpolation between the k-points): 82 s on 16 vCPUs (AMD EPYC)."]}}